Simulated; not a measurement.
{"formula": "Cs2HfF6", "space_group": "P-3m1", "property": "relaxed structure and ground state", "method": {"name": "r²SCAN+D4", "program": "dft", "in_general": "The crystal is relaxed with density functional theory in a plane-wave PAW code, using r²SCAN+D4, with spin. That is r²SCAN, a meta-GGA functional, with the D4 correction for dispersion forces. DFT starts from a learned potential's guess (PET-MAD or PET-OMat) where that lies near the starting structure, and from the starting structure too where the guess goes far. A few collinear magnetic orders are tried wherever a moment survives, and the relaxation keeps the starting symmetry unless such an order lowers it. All this is at 0 K, for perfectly ordered crystals, without zero-point energy, spin–orbit coupling or a Hubbard U. D4 adds an attraction between pairs of atoms, whose strength goes by their elements, their numbers of neighbours and their estimated charges, and a term for triples. For many elements the pairs' strength can change abruptly with the number of neighbours, which put steps of up to 40 meV per atom in the energies of their measured crystals as we scaled the cells. Such steps turned up with Be, Na, Mg, K, Ca, Cr, Mn, Fe, Co, Ni, Rb, Sr, Tc, Ru, Pd, In, Sn, Cs, Ba, Eu, Re, Os, Tl and Pb, though seldom with some of them. Smaller ones, of up to about 7 meV per atom, also turned up with some of the other elements, most often Mo and W."}, "notes": ["The dispersion term of r²SCAN+D4 can change abruptly with an atom's number of neighbours. As we scaled measured crystals' cells, this put steps of up to 5 meV per atom in the energies of some with Cs. We didn't check this crystal or its elements' references for such a step. One could make its cell and energy wrong."], "structure": {"cell": {"a": 6.363, "c": 4.962}, "sites": [["Cs", "2d", "1/3", "2/3", 0.3026], ["Hf", "1a", 0, 0, 0], ["F", "6i", 0.1517, 0.8483, 0.777]], "relaxed_in": "r²SCAN+D4", "starting_structure": "a measured one from the Crystallography Open Database", "before_relaxation": {"space_group": "P-3m1", "cell": {"a": 6.39, "c": 5}, "sites": [["Cs", "2d", "1/3", "2/3", 0.308], ["Hf", "1a", 0, 0, 0], ["F", "6i", 0.16, 0.84, 0.802]]}}, "values": {"volume_Å3_per_atom": 19.33, "density_g_per_cm3": 5.33, "formation_energy_eV_per_atom": -3.741, "band_gap_eV": 8.29, "least_direct_gap_eV": 8.29, "magnetic_order": "none"}, "measured": ["Measured at an unlisted temperature: a = 6.390 Å and c = 5.000 Å (Bode and Teufer, Zeitschrift für anorganische und allgemeine Chemie 283, 18, 1956; COD 1534289). The relaxed volume is 1.6% smaller. In the measured cell, the relaxed fractional coordinates put every atom within 0.16 Å of its measured place."], "notes_on_the_results": {"notes": ["Relaxed Cs₂HfF₆: space group P-3m1, 9 atoms in the primitive cell, 19.33 Å³ per atom, 5.33 g/cm³", "Neighbours: Cs has 12 F (3 at 3.09, 6 at 3.21 and 3 at 3.29 Å) [CsF₁₂ anticuboctahedron]. Hf has 6 F at 2.01 Å [HfF₆ octahedron]. F has 1 Hf at 2.01 Å and 4 Cs (1 at 3.09, 2 at 3.21 and 1 at 3.29 Å). The shortest Cs–Hf distance is 3.97 Å.", "DFT ends in this structure both from the starting structure and from a learned potential's guess.", "Formation energy: −3.741 eV per atom, from bcc Cs (space group Im-3m), hcp Hf (space group P6_3/mmc) and F₂ molecules.", "Magnetism: no moments survive from a start with parallel spins.", "Band gap (r²SCAN+D4): 8.29 eV, direct, at Γ. The valence bands are as high at a point near k = (0.06, 0.06, 0), to within 0.01 eV. Here k is in the reciprocal axes of the conventional cell."]}, "run_times": {"this_calculation": ["r²SCAN+D4 single point, 3 runs (9 atoms): from 4 s (243 k-points) to 7 s (60 k-points, spin-polarised) on 4 vCPUs (AMD EPYC), summing to 18 s.", "r²SCAN+D4 relaxation, 2 runs (9 atoms): 7 s (60 k-points, 4 steps) and 8 s (36 k-points, 5 steps) on 4 vCPUs (AMD EPYC).", "r²SCAN+D4 single point with band energies, 2 runs (9 atoms, 60 k-points): 3 s (bands at 15 k-points) and 6 s (bands at 68 k-points) on 4 vCPUs (AMD EPYC).", "Together these used 2.8 vCPU-minutes."]}}